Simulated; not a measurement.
{"material": "amorphous Ge₂₃Se₆₈Te₉", "family": "infrared chalcogenide glasses", "design": {"base": "Se", "second": "Te", "second_percent": 9, "third": "Ge", "third_percent": 23, "fourth": null, "fourth_percent": 0}, "nominal_atomic_percent": {"Ge": 23.0, "Se": 68.0, "Te": 9.0}, "method": "One cell of this glass, which learned potentials quenched from the melt and DFT then relaxed. One cell's values scatter about the glass's. The melts were cooled under a load, which was chosen to bring six trial glasses near their measured densities. So fast a quench leaves more disorder than a real glass has, and the composition may really crystallise or unmix. VASP then calculated the cells in r²SCAN+rVV10 at one k-point, without spin. A cell counts as relaxed if no force is over 0.15 eV/Å. A learned potential proposes how the ions follow a strain or a field, and directions in which it slides are pinned. That can leave one cell's modulus a fifth too high. The moduli are Voigt's averages, an upper bound. Neighbours are counted within 0.4 Å of the sum of their covalent radii but not across four-membered rings, and their means are over the atoms. The mean bond length averages each kind of bond's median. The formation energy is from the elements' crystals and molecules, whose runs had their own cutoff and k-meshes, with no correction. The electrons' responses are plain r²SCAN's. The spectrum is of independent electrons on a finer mesh, with the empty bands raised by HSE06's shift. Tauc's line is fitted where α is 100,000 to 400,000 per cm. The index is at 1550 nm, from that spectrum alone. The index leaves out the defects' absorption, below the Tauc gap or under 0.25 eV in r²SCAN. A nearly gapless cell's index can be a fifth from the others'.", "check_against_measurements": {"summary": "Against measurements on chalcogenide films and glasses, this method's mean error, and its root-mean-square error in a change, were: density 3% low and 4% (32 cases, and 1 with no value); Young's modulus 14% low and 20% (32 cases); index 7% high and 11% (18 cases); dielectric constant κ 4% high and 24% (8 cases, and 2 with no value); Tauc gap 22% low and 29% (27 cases). Over amorphous materials of all sorts, they were 1% high and 2% for 50 bond lengths, and 1% high and 13% for 53 coordination numbers. Between like materials the Tauc gap did no better than predicting no change. There were too few cases to judge dielectric constant κ. No formation energy or thermal conductivity was compared.", "properties": {"density": {"bar": "met", "least_change_taken_as_resolved": "10%"}, "Young's modulus": {"bar": "missed, with an error in a change of 20%, against a bar of 13% and 44% for predicting no change", "least_change_taken_as_resolved": "22%"}, "refractive index": {"bar": "missed, with an error in a change of 11%, against a bar of 3.5% and 22% for predicting no change", "least_change_taken_as_resolved": "13%"}, "mean bond length": {"bar": "missed, with an error in a change of 2.7% among films, against a bar of 2% and 22% for predicting no change", "least_change_taken_as_resolved": "4%"}, "mean coordination number": {"bar": "missed, with an error in a change of 13% (15% among films), against a bar of 10% and 69% for predicting no change", "least_change_taken_as_resolved": "17%"}}, "failed": {"Tauc gap, between like materials": "an error in a change of 29%, against a bar of 9% and 24% for predicting no change"}}, "atoms_in_the_cell": {"Ge": 23, "Se": 68, "Te": 9}, "density_g_per_cm3": 4.362, "youngs_modulus_gpa": 15.498, "mean_coordination": 2.46, "mean_bond_length_angstrom": 2.413, "formation_energy_ev_per_atom": -0.122, "static_dielectric_constant": 8.946, "refractive_index": 2.622, "tauc_gap_ev": 1.352, "bulk_modulus_gpa": 11.678, "shear_modulus_gpa": 6.06, "electronic_dielectric_constant": 6.652, "hse06_gap_between_levels_at_gamma_ev": 1.351, "failures": [], "structure_from_the_learned_potential": {"cubic_cell_side_angstrom": 14.552, "positions_angstrom": {"Ge": [[12.327, 1.055, 3.41], [6.23, 3.874, 9.903], [13.019, 7.94, 1.743], [14.002, 2.999, 6.321], [11.185, 9.168, 4.496], [14.163, 2.161, 0.451], [1.927, 8.327, 1.897], [8.049, 7.038, 3.604], [0.881, 8.227, 10.686], [6.23, 12.247, 7.248], [3.655, 11.665, 1.471], [14.298, 5.891, 8.157], [8.127, 0.037, 12.658], [9.093, 1.883, 4.612], [9.836, 10.754, 7.469], [5.135, 13.603, 14.204], [0.46, 11.787, 10.268], [0.046, 7.884, 5.049], [2.704, 12.151, 8.167], [12.068, 4.415, 12.789], [3.782, 5.929, 11.671], [9.506, 3.229, 11.592], [7.006, 0.167, 5.856]], "Se": [[4.495, 6.021, 0.851], [5.279, 7.619, 12.425], [8.032, 9.153, 13.485], [3.605, 3.38, 6.232], [12.665, 4.971, 6.731], [0.136, 2.195, 8.449], [8.001, 10.156, 11.325], [9.964, 9.952, 14.517], [7.064, 6.324, 5.642], [6.728, 1.825, 4.223], [2.371, 5.968, 1.867], [4.525, 10.661, 7.652], [10.094, 1.136, 2.606], [11.79, 6.785, 12.942], [12.807, 8.907, 6.229], [9.564, 10.77, 5.101], [9.73, 4.099, 5.182], [7.874, 4.936, 11.266], [3.779, 14.511, 3.344], [14.262, 4.029, 13.559], [9.286, 0.384, 6.424], [11.251, 6.718, 0.686], [7.909, 5.333, 1.891], [13.18, 0.219, 14.508], [0.744, 4.231, 9.528], [0.173, 8.71, 0.336], [13.45, 7.636, 9.501], [0.507, 14.361, 6.283], [3.806, 9.354, 0.942], [2.806, 14.005, 6.707], [13.377, 13.556, 2.765], [12.309, 10.039, 2.617], [6.968, 3.447, 7.692], [13.41, 13.511, 10.622], [13.863, 6.38, 3.371], [11.759, 12.076, 7.888], [2.649, 12.699, 10.5], [5.71, 14.506, 7.84], [5.316, 1.363, 0.105], [2.92, 8.751, 9.56], [11.592, 3.767, 10.554], [7.142, 9.023, 2.685], [9.999, 8.542, 8.373], [11.513, 12.213, 10.285], [1.642, 9.343, 4.045], [0.602, 11.056, 7.991], [5.763, 4.552, 2.282], [12.347, 1.337, 5.794], [6.66, 12.553, 4.939], [10.249, 3.302, 13.851], [3.284, 2.416, 11.459], [3.844, 4.03, 13.116], [2.03, 2.27, 0.895], [8.192, 12.082, 8.567], [5.441, 1.805, 10.836], [2.745, 12.384, 3.561], [14.526, 10.102, 11.844], [6.305, 13.135, 12.181], [4.46, 5.397, 9.451], [10.411, 6.984, 3.956], [10.203, 13.579, 13.167], [13.428, 3.005, 2.628], [8.739, 1.173, 10.651], [7.654, 1.303, 0.088], [2.872, 12.94, 14.154], [1.406, 6.852, 6.704], [5.961, 12.228, 1.395], [1.49, 6.467, 12.131]], "Te": [[1.709, 3.708, 4.809], [5.523, 9.604, 4.595], [9.468, 4.17, 7.707], [3.93, 9.684, 11.678], [7.769, 8.349, 9.574], [1.541, 1.203, 3.145], [13.794, 12.441, 5.088], [4.695, 7.048, 5.123], [9.634, 12.347, 0.753]]}}, "structure_relaxed_by_dft": {"cubic_cell_side_angstrom": 14.608, "positions_angstrom": {"Ge": [[12.379, 1.044, 3.475], [6.261, 3.878, 9.922], [13.074, 7.957, 1.741], [13.986, 3.015, 6.354], [11.231, 9.182, 4.512], [14.203, 2.245, 0.534], [1.931, 8.333, 1.946], [8.071, 7.087, 3.618], [0.904, 8.249, 10.664], [6.245, 12.301, 7.238], [3.702, 11.657, 1.499], [14.317, 5.883, 8.177], [8.142, 0.057, 12.705], [9.164, 1.905, 4.684], [9.896, 10.824, 7.455], [5.158, 13.626, 14.257], [0.464, 11.812, 10.277], [0.039, 7.891, 5.072], [2.759, 12.215, 8.192], [12.117, 4.463, 12.864], [3.781, 5.931, 11.748], [9.581, 3.227, 11.611], [7.038, 0.209, 5.919]], "Se": [[4.471, 6.002, 0.86], [5.282, 7.634, 12.476], [7.998, 9.262, 13.5], [3.569, 3.225, 6.297], [12.636, 4.974, 6.795], [0.139, 2.218, 8.461], [7.93, 10.231, 11.329], [9.981, 10.014, 14.492], [7.034, 6.398, 5.639], [6.783, 1.878, 4.285], [2.337, 5.964, 1.858], [4.572, 10.692, 7.671], [10.149, 1.14, 2.665], [11.841, 6.85, 12.981], [12.862, 8.927, 6.247], [9.6, 10.793, 5.085], [9.758, 4.127, 5.263], [7.98, 4.948, 11.193], [3.854, 14.525, 3.392], [14.275, 4.176, 13.79], [9.322, 0.413, 6.51], [11.283, 6.779, 0.662], [7.897, 5.36, 1.92], [13.165, 0.357, 14.58], [0.704, 4.253, 9.588], [0.199, 8.725, 0.349], [13.524, 7.699, 9.466], [0.552, 14.412, 6.289], [3.858, 9.334, 1.031], [2.869, 14.074, 6.717], [13.465, 13.638, 2.764], [12.383, 10.047, 2.639], [6.914, 3.489, 7.673], [13.45, 13.522, 10.639], [13.927, 6.402, 3.368], [11.812, 12.165, 7.852], [2.662, 12.731, 10.532], [5.727, 14.553, 7.892], [5.304, 1.333, 0.132], [2.95, 8.765, 9.553], [11.699, 3.748, 10.624], [7.185, 9.062, 2.66], [10.114, 8.663, 8.47], [11.549, 12.248, 10.263], [1.702, 9.324, 4.119], [0.669, 11.106, 7.989], [5.75, 4.583, 2.333], [12.393, 1.263, 5.875], [6.666, 12.681, 4.931], [10.258, 3.378, 13.898], [3.319, 2.453, 11.451], [3.82, 4.013, 13.174], [2.033, 2.29, 0.949], [8.222, 12.144, 8.541], [5.5, 1.831, 10.896], [2.844, 12.406, 3.619], [14.575, 10.108, 11.832], [6.333, 13.194, 12.225], [4.52, 5.442, 9.525], [10.451, 7.001, 3.954], [10.219, 13.69, 13.279], [13.503, 3.011, 2.757], [8.805, 1.178, 10.681], [7.644, 1.342, 0.061], [2.896, 12.918, 14.234], [1.389, 6.728, 6.66], [6.013, 12.222, 1.363], [1.475, 6.462, 12.101]], "Te": [[1.723, 3.631, 4.856], [5.613, 9.715, 4.595], [9.423, 4.166, 7.776], [3.897, 9.668, 11.724], [7.838, 8.432, 9.555], [1.583, 1.119, 3.167], [13.898, 12.506, 5.064], [4.685, 7.215, 5.087], [9.607, 12.371, 0.739]]}}, "run_times": ["melt and quench on a learned NEP in LAMMPS, and an anneal on PET-MAD-S 1.6, 6 runs (100 atoms): 855 to 1,400 s each on 4 vCPUs (AMD EPYC).", "r²SCAN+rVV10 relaxation in VASP, 6 runs (100 atoms): 320 to 1,471 s each on 16 vCPUs (AMD EPYC, Intel Xeon).", "r²SCAN response to a field in VASP, 4 runs (100 atoms): 1,056 to 2,818 s each on 16 vCPUs (AMD EPYC, Intel Xeon).", "r²SCAN+rVV10 force constants in VASP, 4 runs (100 atoms): 448 to 654 s each on 16 vCPUs (AMD EPYC).", "r²SCAN+rVV10 elastic constants in VASP, 6 runs (100 atoms): 786 to 1,167 s each on 16 vCPUs (AMD EPYC).", "HSE06 levels in VASP, 4 runs (100 atoms): 149 to 226 s each on 16 vCPUs (AMD EPYC).", "r²SCAN optical spectrum in VASP, 4 runs (100 atoms): 442 to 784 s each on 16 vCPUs (AMD EPYC)."]}